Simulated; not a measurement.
{"formula": "La2SiO4Se", "space_group": "Pbcm", "property": "surface energy and band edges", "of": {"face": "(0 0 1)", "termination": "half a plane of LaSe, with O at 1.51 Å beneath it as cut"}, "method": {"name": "r²SCAN on a slab, with HSE06 for the band edges that are marked so", "program": "dft", "known_error": "In our tests on ten faces, ionisation energies were on average 0.4 eV off in HSE06 and 0.8 in r²SCAN, and up to 1.1 and 1.7 too low (MgO), and seven faces' affinities 0.3 and 0.4 eV off on average, and up to 0.9 and 1.2; the surface energy is untested."}, "notes": ["The band edges are the crystal's own, and leave out the face's states in the gap.", "The cut leaves half of one plane on each side, and a face that ends in a whole plane can have very different values.", "The cut breaks 13.0 La–O (2.51 to 2.61 Å) and 8.6 La–Se (3.23 to 3.24 Å) bonds per nm², for the two new faces together.", "The slab is bare and stoichiometric. A learned potential (PET-OMat) chose its cut and starting positions, from which r²SCAN relaxed it, with its middle held. A reconstruction may have been missed.", "The remaining notes are on the crystal's structure and ground state.", "The gap in r²SCAN is typically 20 to 30% too narrow, by our tests."], "structure": {"cell": {"a": 6.303, "b": 7.346, "c": 11.221}, "sites": [["La", "4c", 0.1067, 0.25, 0], ["La", "4d", 0.3754, 0.5381, 0.25], ["Si", "4c", 0.6114, 0.25, 0], ["O", "8e", 0.2341, 0.5789, 0.0325], ["O", "8e", 0.4529, 0.2313, 0.6154], ["Se", "4d", 0.0803, 0.8989, 0.25]], "relaxed_in": "r²SCAN", "starting_structure": "a calculated one from the Materials Project", "slab": {"atoms": 64, "thickness_A": 22.4, "surface_cell": {"a": 6.3, "b": 7.35, "gamma": 90.0}}}, "values": {"surface_energy_J_per_m2": 0.88, "ionisation_energy_eV": 4.39, "electron_affinity_eV": 1.5, "ionisation_energy_hse06_eV": 4.64, "electron_affinity_hse06_eV": 0.89, "gap_at_face_eV": 2.74, "empty_surface_states_below_conduction_bottom_eV": 0.15, "tensile_surface_stress_averaged_over_directions_N_per_m": 1.0, "outer_atoms_move_out_from_slab_middle_A": {"La": -0.28, "Se": 0.03}}, "ground_state": {"method": "r²SCAN", "program": "dft", "energy_above_hull_meV_per_atom": 0, "magnetic_order": "none"}, "run_times": {"this_property": ["The learned potential PET-OMat, first guess at the structure, which DFT may not use (32 atoms): 10 s on 4 vCPUs (Intel Xeon).", "The learned potential PET-OMat, screening and relaxations of candidate slabs, 3 runs (at most 128 atoms): from 2.7 min (1 face) to 18 min (13 faces) on 16 vCPUs (AMD EPYC), summing to 27 min.", "r²SCAN relaxation in a fixed cell (64 atoms, 6 k-points, cell with vacuum, 6 steps): 4 s on one H100 GPU.", "r²SCAN relaxation in a fixed cell (32 atoms, 9 k-points, cell with vacuum, 6 steps): 1.9 min on 4 vCPUs (Intel Xeon 6975P-C).", "r²SCAN single point, 4 runs: from 20 s (32 atoms, 36 k-points) to 94 s (64 atoms, 6 k-points, cell with vacuum) on 4 vCPUs (Intel Xeon), summing to 3.5 min.", "r²SCAN relaxation in a fixed cell, 4 runs (cell with vacuum): from 42 s to 73 s (both of those: 96 atoms, 6 k-points, 6 steps) on 16 vCPUs (AMD EPYC), summing to 3.6 min.", "r²SCAN single point, 6 runs (cell with vacuum): from 17 s (64 atoms, 4 k-points) to 31 s (96 atoms, 8 k-points) on 16 vCPUs (AMD EPYC), summing to 2.4 min.", "r²SCAN single point, 2 runs (32 atoms): 22 s (4 k-points, cell with vacuum) and 33 s (32 k-points) on 4 vCPUs (AMD EPYC).", "r²SCAN single point with band energies, 3 runs (cell with vacuum): from 62 s (64 atoms, 12 k-points, bands at 16 k-points) to 83 s (96 atoms, 8 k-points, bands at 14 k-points) on 16 vCPUs (AMD EPYC), summing to 3.6 min.", "r²SCAN single point with band energies, 2 runs (32 atoms, bands at 1 k-point): 19 s (16 k-points) and 22 s (18 k-points) on 4 vCPUs (AMD EPYC).", "HSE06 single point (32 atoms, 16 k-points): 37 s on 16 vCPUs (AMD EPYC).", "HSE06 single point, 3 runs (4 k-points, cell with vacuum): from 37 s (32 atoms) to 2.6 min (64 atoms) on 16 vCPUs (AMD EPYC), summing to 4.8 min.", "Together these used 12 vCPU-hours and 4 s of an H100.", "These runs were for 3 cuts of its faces together."]}}